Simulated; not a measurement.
{"formula": "Ta4SiC2", "space_group": "Cmcm", "property": "electric field gradients and quadrupole couplings", "method": {"name": "r²SCAN", "program": "dft", "known_error": "In our tests on 74 crystals, 83 quadrupole couplings of various elements lay typically 10% from the measured ones, and within 25% four times in five, though small ones can be far off."}, "notes": ["The gradients are for atoms at rest. Vzz is the tensor's principal value of largest size. A coupling is the size of eQVzz/h, for the isotope's tabulated quadrupole moment Q (Stone, IAEA, INDC(NDS)-0833, 2021). A site's number counts its element's sites in the structure's order.", "Spin–orbit coupling is left out, which can move the gradients at and beside Ta. In our tests it moved some heavy elements' by next to nothing, and Bi's in Bi₂Se₃ by over half."], "caution": "Some of these results are doubtful; see the notes after them.", "structure": {"cell": {"a": 3.283, "b": 10.399, "c": 11.01}, "sites": [["Ta", "4a", 0, 0, 0], ["Ta", "4c", 0, 0.4236, 0.25], ["Ta", "8f", 0, 0.2681, 0.6107], ["Si", "4c", 0, 0.1063, 0.25], ["C", "8f", 0, 0.363, 0.0622]], "relaxed_in": "r²SCAN", "starting_structure": "a calculated one from the Alexandria database"}, "values": {"sites": {"Ta1": {"Vzz_1e21_V_per_m2": 24.4, "asymmetry": 0.25, "Vzz_axis": "at 84° to its shortest bond (to C)", "isotope": "181Ta", "quadrupole_coupling_size_MHz": 1869, "highest_NQR_line_MHz": 398}, "Ta2": {"Vzz_1e21_V_per_m2": -22.8, "asymmetry": 0.93, "Vzz_axis": "along c", "isotope": "181Ta", "quadrupole_coupling_size_MHz": 1751, "highest_NQR_line_MHz": 340}, "Ta3": {"Vzz_1e21_V_per_m2": -20.9, "asymmetry": 0.4, "Vzz_axis": "towards a neighbouring C", "isotope": "181Ta", "quadrupole_coupling_size_MHz": 1605, "highest_NQR_line_MHz": 338}, "Si": {"Vzz_1e21_V_per_m2": 1.93, "asymmetry": 0.7}, "C": {"Vzz_1e21_V_per_m2": -0.95, "asymmetry": 0.24}}}, "ground_state": {"method": "r²SCAN", "program": "dft", "energy_above_hull_meV_per_atom": 65, "magnetic_order": "none"}, "notes_on_the_results": {"notes": ["By Löwdin's projections, Ta1's d orbitals hold 3.89 electrons, and dxy + dx²−y² − (dxz + dyz)/2 − dz² is −0.16, with z along the axis of Vzz; Ta2's d orbitals hold 4.09 electrons, and dxy + dx²−y² − (dxz + dyz)/2 − dz² is +0.13, with z along the axis of Vzz; Ta3's d orbitals hold 4.04 electrons, and dxy + dx²−y² − (dxz + dyz)/2 − dz² is −0.12, with z along the axis of Vzz. These counts move charge from anions to cations, so they compare only between sites with like neighbours, and to about 0.03 electron. A positive imbalance makes Vzz more positive, but uneven p orbitals, which aren't counted, often outweigh it.", "At Si and C, a coarser mesh of k-points may change the gradient by up to a quarter, or by 0.04 × 10²¹ V/m² where it is small.", "Where the asymmetry is near 1, Vzz's sign and axis say little."]}, "run_times": {"this_property": ["r²SCAN single point with electric field gradients, 2 runs (14 atoms): 7 s (450 k-points) and 12 s (960 k-points) on 16 vCPUs (AMD EPYC).", "r²SCAN single point (14 atoms, 450 k-points): 12 s on 16 vCPUs (AMD EPYC).", "Together these used 8.3 vCPU-minutes."]}}